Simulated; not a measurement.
{"formula": "CuAgAu2", "space_group": "P4/mmm", "property": "relaxed structure and formation energy", "method": {"name": "r²SCAN", "program": "dft", "known_error": "On alloys and other crystals with few anions or none in our tests, it missed measured formation enthalpies by 0.05 eV per atom and volumes by 1.5% on average. Its competing phases and elements may have used any of our builds. Put on one zero, their energies agreed within 0.13 meV per atom in nine of ten, but about one magnetic run in fifty ended in another state."}, "notes": ["A learned potential took the relaxation's first steps, and DFT finished it. No distortion of lower symmetry was looked for, except any that an order of spins or orbitals brings, so the crystal may be unstable against one.", "The values with spin–orbit coupling rest on a further run, with no atom moved. All the others leave it out.", "The hull is built from a list of measured and predicted phases of these elements, in the same method. Most of those were relaxed by a learned potential and then loosely by DFT, which in a few left the potential's cell as it was.", "In our tests the cohesive energies of 22 transition metals missed by 0.4 eV per atom on average, and a compound carries its elements' errors in proportion.", "The states at the Fermi level are averaged over about 0.1 eV.", "The formation energy is relative to fcc Cu, fcc Ag and fcc Au."], "values": {"formation_energy_eV_per_atom": -0.024, "energy_above_hull_meV_per_atom": 45, "cohesive_energy_eV_per_atom": 3.43, "band_gap_eV": 0.0, "states_at_fermi_level_per_eV_per_atom": 0.27, "unenhanced_sommerfeld_coefficient_mJ_per_K2_per_mol_of_atoms": 0.63, "density_g_per_cm3": 14.65, "volume_Å3_per_atom": 16.02, "magnetic_order": "none", "formation_energy_with_spin_orbit_eV_per_atom": -0.031, "band_gap_with_spin_orbit_eV": 0.0, "states_at_fermi_level_with_spin_orbit_per_eV_per_atom": 0.27, "dimensions_of_bonding": 3, "is_polar": false, "nearest_neighbours_Å": {"Ag–Au": 2.82, "Cu–Au": 2.82}, "neighbours": {"Cu": "8 Au at 2.82 Å and 4 Ag at 2.84 Å [cuboctahedron]", "Ag": "8 Au at 2.82 Å and 4 Cu at 2.84 Å [cuboctahedron]", "Au": "4 Cu at 2.82 Å, 4 Ag at 2.82 Å and 4 Au at 2.84 Å [cuboctahedron]"}, "shortest_distances_of_other_pairs_Å": {"Cu–Cu": 3.96, "Ag–Ag": 3.96}, "lowest_mixture_of_other_formulas": [{"formula": "Cu4AgAu5", "space_group": "P4/mmm", "share_of_atoms": 0.625, "formation_energy_eV_per_atom": -0.061, "structure_is_from": "Alexandria"}, {"formula": "AgAu", "space_group": "P4/mmm", "share_of_atoms": 0.375, "formation_energy_eV_per_atom": -0.079, "structure_is_by_analogy": true}], "energy_above_that_mixture_meV_per_atom": 43}, "structure": {"cell": {"a": 4.02, "c": 3.964}, "sites": [["Cu", "1a", 0, 0, 0], ["Ag", "1c", 0.5, 0.5, 0], ["Au", "2e", 0, 0.5, 0.5]], "relaxed_in": "r²SCAN", "before_relaxation": {"source": "a calculated one from the Alexandria database", "space_group": "P4/mmm", "cell": {"a": 4.119, "c": 3.926}, "sites": [["Cu", "1a", 0, 0, 0], ["Ag", "1c", 0.5, 0.5, 0], ["Au", "2e", 0, 0.5, 0.5]]}}, "notes_on_the_results": {"notes": ["The crystal lies 45 meV per atom above another structure of this formula, one from Alexandria in space group P4/mmm too but with its atoms arranged differently. That structure has a formation energy of −0.069 eV per atom and 16.0 Å³ per atom, and is listed with 4 atoms in its primitive cell. On its own mesh of k-points, that structure's gap is zero in r²SCAN.", "No lower state came from starting with parallel spins.", "Its electrons could fill whole bands, but these overlap the next by at least 1.96 eV."]}, "run_times": {"relaxation_and_ground_state": ["The learned potential PET-MAD, first guess at the structure, which DFT may not use (4 atoms): 9 s on 4 vCPUs (Intel Xeon).", "r²SCAN single point, 4 runs (4 atoms): from 5 s (490 k-points, light settings) to 9 s (490 k-points, spin-polarised, light settings) on 4 vCPUs (Intel Xeon), summing to 29 s.", "r²SCAN relaxation (4 atoms, 588 k-points, 6 steps): 14 s on 4 vCPUs (Intel Xeon).", "r²SCAN relaxation (4 atoms, 3,168 k-points, 6 steps): 7 s on 16 vCPUs (AMD EPYC).", "r²SCAN single point with band energies (4 atoms, 686 k-points, bands at 307 k-points): 19 s on 4 vCPUs (Intel Xeon).", "r²SCAN single point with density of states (4 atoms, 2,000 k-points): 22 s on 4 vCPUs (Intel Xeon).", "r²SCAN+SOC single point with density of states (4 atoms, 2,000 k-points): 28 s on 16 vCPUs (Intel Xeon).", "Together these used 16 vCPU-minutes."]}}